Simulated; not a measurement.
{"formula": "Pd8SbSe2", "space_group": "C2/m", "property": "electric field gradients and quadrupole couplings", "method": {"name": "r²SCAN", "program": "dft", "known_error": "In our tests on 74 crystals, 83 quadrupole couplings of various elements lay typically 10% from the measured ones, and within 25% four times in five, though small ones can be far off."}, "notes": ["The gradients are for atoms at rest. Vzz is the tensor's principal value of largest size. A coupling is the size of eQVzz/h, for the isotope's tabulated quadrupole moment Q (Stone, IAEA, INDC(NDS)-0833, 2021). A site's number counts its element's sites in the structure's order.", "Spin–orbit coupling is left out, which can move the gradients at and beside Sb. In our tests it moved some heavy elements' by next to nothing, and Bi's in Bi₂Se₃ by over half."], "caution": "Some of these results are doubtful; see the notes after them.", "values": {"sites": {"Pd1": {"Vzz_1e21_V_per_m2": null}, "Pd2": {"Vzz_1e21_V_per_m2": null}, "Pd3": {"Vzz_1e21_V_per_m2": null}, "Pd4": {"Vzz_1e21_V_per_m2": null}, "Sb": {"Vzz_1e21_V_per_m2": -4.4, "asymmetry": 0.06, "Vzz_axis": "towards a neighbouring Pd", "isotope": "121Sb", "quadrupole_coupling_size_MHz": 57.8, "highest_NQR_line_MHz": 17.3}, "Se": {"Vzz_1e21_V_per_m2": -6.1, "asymmetry": 0.36}}}, "structure": {"cell": {"a": 14.956, "b": 4.078, "c": 6.249, "beta": 109.43}, "sites": [["Pd", "4i", 0.0908, 0, 0.46], ["Pd", "4i", 0.1808, 0, 0.9434], ["Pd", "4i", 0.3635, 0, 0.7966], ["Pd", "4i", 0.4593, 0, 0.2615], ["Sb", "2a", 0, 0, 0], ["Se", "4i", 0.3092, 0, 0.3437]], "relaxed_in": "r²SCAN", "starting_structure": "a calculated one from the Alexandria database"}, "ground_state": {"method": "r²SCAN", "program": "dft", "energy_above_hull_meV_per_atom": 59, "magnetic_order": "none"}, "notes_on_the_results": {"notes": ["In 10²¹ V/m², Vzz comes out as +4.06 (asymmetry 0.94) at Pd1, +3.41 (asymmetry 0.51) at Pd2, +4.28 (asymmetry 0.90) at Pd3 and +3.65 (asymmetry 1.00) at Pd4. That isn't given as a value, since it's what is left of large parts that cancel, on which our codes have disagreed.", "By Löwdin's projections, Sb's p orbital along the axis of Vzz holds 1.05 electrons, and the two across it 1.03 each on average. These counts move charge from anions to cations, so they compare only between sites with like neighbours, and to about 0.03 electron. In our tests an imbalance of under 0.2 electron followed the gradient poorly.", "At Se, a coarser mesh of k-points may change the gradient by up to a quarter, or by 0.04 × 10²¹ V/m² where it is small.", "Where the asymmetry is near 1, Vzz's sign and axis say little."]}, "run_times": {"this_property": ["r²SCAN single point with electric field gradients, 2 runs (11 atoms): 9 s (512 k-points) and 42 s (1,080 k-points) on 16 vCPUs.", "r²SCAN single point (11 atoms, 512 k-points): 40 s on 16 vCPUs (Intel Xeon).", "Together these used 24 vCPU-minutes."]}}